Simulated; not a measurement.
{"formula": "Li2PuTiF8", "space_group": "I-4", "property": "orbital make-up of the electronic states", "method": {"name": "r²SCAN+U (U = 1 eV on Pu and 1.4 eV on Ti), with Löwdin's projections of the states", "program": "dft", "known_error": "We haven't tested it with a U on an f shell, and without a U another choice of orbitals often changes a share by 10 to 60% of itself, and typically moves a centre by 0.1 eV, or by 0.3 for an early metal's d and 0.7 for a metal's p."}, "notes": ["The DFT code projects the states on free atoms' orbitals, made orthogonal by Löwdin's method, and our own script averages over energy, so counts and shares are approximate.", "A shell's centre is the mean energy of the middle 80% of its filled states, over all its element's atoms, and its marks are the means around their 10% and 90% points. Its count includes its share of the bonds, so a formally empty shell has one too.", "What a shell has below the lowest energy that is counted, as in the 2s bands of N, O and F, is left out, so its count can be short.", "Energies are from the valence-band top, and states are counted down to −12 eV. A shell may have gaps between its marks, so its centre is a mean and needn't be a level. Weight in a distant band can pull a mark far out, and the centre too.", "The U lowers the filled states of the shell that it acts on and raises the empty ones, so these figures depend on its size.", "In reality the 5f states of Pu are much changed by spin–orbit coupling and by correlation, which are left out, so their figures are only a rough guide.", "The shares of the highest filled and the lowest empty state are means over any states that are degenerate with them. Those within 0.3 eV can differ, since a flatter band nearby can outweigh that state.", "The rest of the states lies in shells that aren't named, such as most elements' outer s, or in no orbital, as between the atoms. Most metals' empty p shells aren't projected on, so their neighbours' counts and shares take in part of that weight.", "The d shell of Pu is wide enough to take in part of the neighbours' states, so its weight in the filled states can be too high.", "The remaining notes are on the crystal's structure and ground state.", "In our tests on five chlorides and bromides, the gap in r²SCAN with a U was up to 1.5 eV too narrow. We have tested no fluoride, whose gap may be several eV too narrow.", "With spin–orbit coupling a gap in r²SCAN+U is usually too narrow, so it needn't be nearer the real one than the gap without.", "r²SCAN+U can choose the wrong magnetic order, or give one to a crystal that really has none."], "caution": "The crystal's structure or ground state is in some doubt; see the notes after the results.", "values": {"filled_shells": {"Pu 6d": {"electrons_per_atom": 0.9, "centre_eV": -6.58, "lower_mark_eV": -7.4, "upper_mark_eV": -5.0}, "Pu 5f": {"electrons_per_atom": 5.2, "centre_eV": -0.69, "lower_mark_eV": -2.8, "upper_mark_eV": 0.0}, "Ti 3d": {"electrons_per_atom": 1.9, "centre_eV": -3.84, "lower_mark_eV": -7.2, "upper_mark_eV": -0.8}, "F 2p": {"electrons_per_atom": 5.6, "centre_eV": -5.77, "lower_mark_eV": -7.1, "upper_mark_eV": -4.6}}, "shares_within_0.3_eV_of_the_valence_band_top_percent": {"Pu 5f": 94, "F 2p": 4, "Ti 3d": 1, "the rest": 1}, "shares_within_0.3_eV_of_the_conduction_band_bottom_percent": {"Ti 3d": 74, "Pu 5f": 15, "F 2p": 8, "Pu 6d": 1, "the rest": 3}, "shares_of_the_highest_filled_state_percent": {"Pu 5f": 93, "F 2p": 5, "Ti 3d": 1, "the rest": 1}, "shares_of_the_lowest_empty_state_percent": {"Ti 3d": 86, "F 2p": 8, "Pu 6d": 1, "Pu 5f": 1, "the rest": 4}, "other_spins_edge_below_the_valence_band_top_eV": 4.34, "other_spins_edge_above_the_conduction_band_bottom_eV": 0.78, "top_and_bottom_have_opposite_spins": false}, "structure": {"cell": {"a": 5.135, "c": 10.558}, "sites": [["Li", "2a", 0, 0, 0], ["Li", "2c", 0, 0.5, 0.25], ["Pu", "2b", 0, 0, 0.5], ["Ti", "2d", 0, 0.5, 0.75], ["F", "8g", 0.1403, 0.288, 0.9086], ["F", "8g", 0.1872, 0.7801, 0.3229]], "relaxed_in": "r²SCAN+U (U = 1 eV on Pu and 1.4 eV on Ti)", "starting_structure": "a calculated one from the Alexandria database"}, "ground_state": {"method": "r²SCAN+U", "program": "dft", "energy_above_hull_meV_per_atom": 54, "magnetic_order": "ferromagnetic", "kind_of_order_is_decided_in_this_method": false}, "notes_on_the_results": {"notes": ["The remaining notes are on the crystal's structure and ground state.", "The ground state's moments on plutonium are the spins alone, without the orbital moments that spin–orbit coupling brings. The real moments on plutonium, and their order, may be quite different, or they may vanish.", "The magnetic order is undecided, since the lowest states are too close to rank with confidence.", "An order of the f orbitals strains the crystal by up to 0.6% and shifts atoms by up to 0.05 Å, which is averaged out in the structure that is given.", "The electrons with a U may settle in several states, and this is the lowest that a search found in this cell."]}, "run_times": {"this_property": ["r²SCAN+U single point with density of states (12 atoms, 6×6×6 k-mesh, 12×12×12 k-mesh for the density of states, spin-polarised): 55 s on 16 vCPUs (AMD EPYC)."]}}